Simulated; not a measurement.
{"formula": "NbSn2", "space_group": "Fddd", "property": "lattice thermal conductivity", "of": {"temperature_K": 600}, "method": {"name": "the phonons' Boltzmann equation with three-phonon, four-phonon and isotope scattering but none by electrons, and wave-like tunnelling between branches, on forces from r²SCAN", "program": "The DFT code, phono3py 4.13 and FourPhonon 1.3, with our own scripts for the force constants", "known_error": "In our tests near 300 K, some in PBEsol, crystals that were too anharmonic for this method or had imaginary modes came out at 0.3 to 4 times the measured value."}, "notes": ["In r²SCAN the crystal has no gap, or one of under 0.1 eV. Heat that electrons carry, which is most of a good metal's, is left out, and so is their scattering of phonons. In our test, InAs, InSb and black phosphorus, whose calculated gaps are under 0.1 eV, came within 13% of their measured conductivities. Cu, TiC and θ-TaN came within 15% of the lattice's part in published calculations that have that scattering, but W was 4 times as high. Al was about 2 to 3.5 times as high as published even without it. TiN, HfN, TaC and NbC, which were checked for their high values, were 4 to 9 times as high as published lattice parts.", "The supercells' electrons are smeared by 0.2 eV, which weakens any anomaly that comes from the Fermi surface.", "Wavevectors q are in the reciprocal axes of the conventional cell.", "The values leave out spin–orbit coupling."], "caution": "Some of these results are doubtful; see the notes after them.", "values": {"conductivity_W_per_m_K": null}, "structure": {"origin_choice": 2, "cell": {"a": 5.701, "b": 9.873, "c": 19.209}, "sites": [["Nb", "16g", 0.125, 0.125, 0.2523], ["Sn", "16f", 0.125, 0.2934, 0.125], ["Sn", "16g", 0.125, 0.125, 0.5421]], "relaxed_in": "r²SCAN", "starting_structure": "a measured one from the Crystallography Open Database"}, "ground_state": {"method": "r²SCAN", "program": "dft", "energy_above_hull_meV_per_atom": 0, "magnetic_order": "none"}, "notes_on_the_results": {"notes": ["The conductivity isn't settled, since at 600 K the calculated widths of its phonons are on average 12.5% of their frequencies, and we trust this perturbation theory only up to 8%. The fitted force constants give no imaginary phonon.", "The solution itself came to 1.11 W/(m K), as a mean over directions. That and the figures below may be far off, and count as no values. In our tests, crystals that were too anharmonic mostly came out at 0.4 to 0.9 times their measured conductivities, but CuI at 4 times. The force constants were fitted to the forces in 118 randomly displaced supercells, without the long-range forces of Born charges, which need a gap.", "By direction, the solution came to 1.11 W/(m K) along a, 1.22 along b and 0.99 along c.", "The heat capacity is 1.82 MJ/(m³ K). In displacements as large as classical thermal motion's, the cubic forces are 22% of the harmonic ones. The strongest bonds set that figure, which says little of a loosely held atom. Over all the modes, most of which carry little heat, the phonons' widths are on average 12.5% of their frequencies. Four-phonon collisions make 18% of the scattering of those that carry the heat.", "Half of the heat is carried by phonons below 34 cm⁻¹, and nine tenths below 183, in a spectrum that reaches 242. Half is carried by free paths of over 15 nm, in modes that hold 0.45% of the heat capacity. Half is carried by phonons that are faster than 2.3 km/s, and half by those that live longer than 5.9 ps. These medians follow whichever modes still carry the heat, so more scattering can raise them.", "By frequency, in steps of 25 cm⁻¹ from zero, the shares of the heat are 33, 27, 6, 3, 7, 5, 6, 6 and 6%, with 2% above 225. By branch, counted from the lowest at each wavevector, the first 6 carry 21, 29, 12, 1, 2 and 1%, and the other 30 together 34%.", "These are the 8 modes with the largest shares of the heat on this mesh of 660 wavevectors, each with its number of equivalent wavevectors, its frequency, speed and lifetime, and their joint share: branch 2 at q = (0, 0, 1/3), ×2, 15 cm⁻¹, 2.6 km/s, 69 ps, 4.3%; branch 1 at q = (1/11, 0, 0), ×2, 13 cm⁻¹, 2.5 km/s, 68 ps, 3.6%; branch 3 at q = (1/11, 0, 0), ×2, 23 cm⁻¹, 4.2 km/s, 20 ps, 3.0%; branch 2 at q = (1/11, 0, 1/3), ×4, 20 cm⁻¹, 2.5 km/s, 28 ps, 2.8%; branch 2 at q = (1/11, 0, 0), ×2, 14 cm⁻¹, 2.5 km/s, 48 ps, 2.6%; branch 1 at q = (1/11, 1/5, 1/3), ×8, 25 cm⁻¹, 2.3 km/s, 16 ps, 2.6%; branch 2 at q = (1/11, 1/5, 0), ×4, 21 cm⁻¹, 2.4 km/s, 25 ps, 2.5%; branch 2 at q = (0, 1/5, 1/3), ×4, 23 cm⁻¹, 2.5 km/s, 22 ps, 2.5%. The modes nearest Γ also stand for the longer waves that the mesh misses, so their shares, and those of the lowest frequencies, depend on the mesh. The four-phonon rates are sampled at random, so the lifetime and share of a mode that is scattered mostly that way can be far off.", "It would be 33% higher without four-phonon scattering, the same with one isotope of each element, and 2% higher by relaxation times. Tunnelling between modes gives 24% of it, or 0.26 W/(m K), which is left out of the shares of the heat above. Tunnelling isn't calculated again for any figure in grains, with one isotope or without four-phonon scattering. Our own correction for the longest sound waves, which phono3py's mesh samples poorly, gives 12% of the conductivity. In grains of 100 nm, whose walls scatter every phonon, it is 0.90 W/(m K), or 81% as much.", "At 600 K its phonons are strongly damped. Heat then also shifts their frequencies, which is left out, and can change the value by a third or more.", "A separate calculation of its harmonic spectrum, by frozen waves, found no imaginary mode at its own wavevectors.", "The remaining notes are on the crystal's structure and ground state.", "Only estimates put some other structures of this formula higher, so one may still be lower. They rest on stored DFT results in the DFT code's r²SCAN+rVV10, shifted by a fit to the scale of the DFT code's r²SCAN. Only the shift depends on structures that a learned potential relaxed."]}, "run_times": {"this_property": ["Drawing of randomly displaced supercells: 1 s on 4 vCPUs (AMD EPYC).", "r²SCAN single point, 122 runs: from 13 s (36 atoms, 20 k-points) to 1.8 min (60 atoms, 48 k-points) on 16 vCPUs (AMD EPYC), summing to 77 min.", "phono3py and FourPhonon, phonon Boltzmann transport with three-phonon scattering and randomly sampled four-phonon processes, after a fit of force constants to given forces (12 atoms, 660 three-phonon q-points): 2.9 min on 16 vCPUs (AMD EPYC).", "Together these used 21 vCPU-hours."]}}